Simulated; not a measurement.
{"formula": "Sc2Rh5Sb", "space_group": "Pbam", "property": "orbital make-up of the electronic states", "method": {"name": "r²SCAN, with Löwdin's projections of the states", "program": "our DFT code", "known_error": "In our tests on 61 crystals, our DFT code and VASP agreed within 0.05 eV on a centre and 1 point on a share nine times in ten, but another choice of orbitals often changes a share by 10 to 60% of itself, and typically moves a centre by 0.1 eV, or by 0.3 for an early metal's d and 0.7 for a metal's p."}, "notes": ["Our DFT code projects the states on free atoms' orbitals, made orthogonal by Löwdin's method, and our own script averages over energy, so counts and shares are approximate.", "A shell's centre is the mean energy of the middle 80% of its filled states, over all its element's atoms, and its marks are the means around their 10% and 90% points. Its count includes its share of the bonds, so a formally empty shell has one too.", "Energies are from the Fermi level, and states are counted down to −12 eV, or −17 for Sc 3d, Sb 5s and Sb 5p. A shell may have gaps between its marks, so its centre is a mean and needn't be a level. Weight in a distant band can pull a mark far out, and the centre too.", "Densities of states are of both spins, and are converged to about 5%, except beside narrow peaks and in dips. Those at the Fermi level are averaged over about 0.1 eV, so beside a steep edge they take in its tail.", "The rest of the states lies in shells that aren't named, such as most elements' outer s, or in no orbital, as between the atoms. Most metals' empty p shells aren't projected on, so their neighbours' counts and shares take in part of that weight.", "The d shell of Sc is wide enough to take in part of the neighbours' states, so its weight in the filled states and at the Fermi level can be too high.", "These states are calculated without spin–orbit coupling, which would split Sb 5p."], "values": {"filled_shells": {"Sc 3d": {"electrons_per_atom": 1.8, "centre_eV": -2.49, "lower_mark_eV": -4.6, "upper_mark_eV": -0.6}, "Rh 4d": {"electrons_per_atom": 8.4, "centre_eV": -2.41, "lower_mark_eV": -4.2, "upper_mark_eV": -0.8}, "Sb 5s": {"electrons_per_atom": 1.4, "centre_eV": -10.78, "lower_mark_eV": -11.2, "upper_mark_eV": -6.3}, "Sb 5p": {"electrons_per_atom": 3.3, "centre_eV": -4.56, "lower_mark_eV": -6.0, "upper_mark_eV": -1.2}}, "states_at_the_fermi_level_per_eV_per_atom": 0.53, "mean_states_per_eV_per_atom_in_ranges_from_the_fermi_level": {"−1.5 to 0 eV": 1.16, "−0.3 to 0 eV": 0.64, "0 to 0.3 eV": 0.5, "0 to 1.5 eV": 0.31}, "shares_at_the_fermi_level_percent": {"Rh 4d": 77, "Sc 3d": 8, "Sb 5p": 4, "the rest": 11}, "states_at_the_fermi_level_per_eV_per_atom_of_its_element": {"Sc 3d": 0.16, "Rh 4d": 0.65, "Sb 5s": 0.015, "Sb 5p": 0.18}}, "structure": {"cell": {"a": 5.52, "b": 10.921, "c": 4.126}, "sites": [["Sc", "4g", 0.1815, 0.1413, 0], ["Rh", "2b", 0, 0, 0.5], ["Rh", "4g", 0.199, 0.3864, 0], ["Rh", "4h", 0.0598, 0.7481, 0.5], ["Sb", "2d", 0, 0.5, 0.5]], "relaxed_in": "r²SCAN", "starting_structure": "a calculated one from the Alexandria database"}, "ground_state": {"method": "r²SCAN", "program": "our DFT code", "energy_above_hull_meV_per_atom": 0, "magnetic_order": "none"}, "notes_on_the_results": {"notes": ["Within 1.5 eV of the Fermi level the density of states, per eV and atom and averaged over about 0.1 eV, is highest (1.73) at the lower end of that range. Within 1.5 eV of the Fermi level it is lowest (0.051) at +0.80 eV."]}, "run_times": {"this_property": ["Our DFT code, r²SCAN single point with density of states (16 atoms, 252 k-points, 1,152-point k-mesh for the density of states): 58 s on 16 vCPUs (AMD EPYC)."]}}